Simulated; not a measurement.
{"material": "amorphous Si₇₅Zr₁₈Al₇ oxynitride with 50% N", "family": "silicate glasses and oxynitrides", "design": {"base": "Si", "second": "Zr", "second_percent": 18, "third": "Al", "third_percent": 7, "fourth": null, "fourth_percent": 0, "nitrogen": 50}, "nominal_atomic_percent": {"Al": 2.72, "N": 30.56, "O": 30.56, "Si": 29.16, "Zr": 7.0}, "method": "One cell of this glass, which learned potentials quenched from the melt and DFT then relaxed. One cell's values scatter about the glass's. Springs kept the hot anions from pairing. So fast a quench leaves more disorder than a real glass has, and the composition may really crystallise or unmix. VASP then calculated the cells in r²SCAN+rVV10 at one k-point, without spin. A cell counts as relaxed if no force is over 0.15 eV/Å. A learned potential proposes how the ions follow a strain or a field, and directions in which it slides are pinned. That can leave one cell's modulus a fifth too high. The moduli are Voigt's averages, an upper bound. Neighbours are counted within 1.32 times the cation's usual distance to its three nearest anions, and their means are over the cations. The mean bond length averages each kind of bond's median. The formation energy is from the elements' crystals and molecules, whose runs had their own cutoff and k-meshes, with no correction. The electrons' responses are plain r²SCAN's. The spectrum is of independent electrons on a finer mesh, with the empty bands raised by HSE06's shift. Tauc's line is fitted where α is 30,000 to 200,000 per cm, and no gap is given where it ends well below the cells' lowest transitions. The index is at 633 nm, from ε∞ in a finite field, with that spectrum's dispersion.", "check_against_measurements": {"summary": "Against measurements on dense films and bulk glasses of oxides and oxynitrides, this method's mean error, and its root-mean-square error in a change, were: density 1% low and 5% (45 cases); Young's modulus 18% low and 21% (29 cases); index 1% high and 3% (34 cases); dielectric constant κ 3% low and 37% (76 cases); Tauc gap 13% low and 23% (31 cases, and 1 with no value). Over amorphous materials of all sorts, they were 1% high and 2% for 50 bond lengths, and 1% high and 13% for 53 coordination numbers. No formation energy or thermal conductivity was compared.", "properties": {"density": {"bar": "met", "least_change_taken_as_resolved": "12%"}, "Young's modulus": {"bar": "missed, with an error in a change of 21% (23% among films), against a bar of 11% and 64% for predicting no change", "least_change_taken_as_resolved": "26%"}, "refractive index": {"bar": "missed, with an error in a change of 4.1% among films, against a bar of 3.5% and 19% for predicting no change", "least_change_taken_as_resolved": "7%"}, "dielectric constant κ": {"bar": "missed, with an error in a change of 37% (45% among films), against a bar of 15% and 90% for predicting no change", "least_change_taken_as_resolved": "45%"}, "Tauc gap": {"bar": "missed, with an error in a change of 23%, against a bar of 9% and 39% for predicting no change", "least_change_taken_as_resolved": "26%"}, "mean bond length": {"bar": "missed, with an error in a change of 2.7% among films, against a bar of 2% and 22% for predicting no change", "least_change_taken_as_resolved": "4%"}, "mean coordination number": {"bar": "missed, with an error in a change of 13% (15% among films), against a bar of 10% and 69% for predicting no change", "least_change_taken_as_resolved": "17%"}}}, "atoms_in_the_cell": {"Al": 2, "N": 30, "O": 30, "Si": 29, "Zr": 7}, "density_g_per_cm3": 3.474, "youngs_modulus_gpa": 175.765, "mean_coordination": 4.316, "mean_bond_length_angstrom": 1.807, "formation_energy_ev_per_atom": -2.098, "static_dielectric_constant": 9.375, "refractive_index": 1.964, "tauc_gap_ev": 3.865, "bulk_modulus_gpa": 130.955, "shear_modulus_gpa": 68.857, "electronic_dielectric_constant": 3.73, "hse06_gap_between_levels_at_gamma_ev": 3.06, "failures": [], "structure_from_the_learned_potential": {"cubic_cell_side_angstrom": 10.485, "positions_angstrom": {"Al": [[1.698, 3.445, 2.199], [3.51, 8.179, 3.133]], "N": [[10.359, 2.421, 2.057], [4.219, 7.242, 10.199], [2.905, 9.685, 4.092], [7.827, 0.535, 9.286], [5.316, 5.132, 5.941], [4.75, 4.429, 8.484], [9.146, 1.261, 6.825], [5.277, 8.199, 2.478], [9.929, 7.303, 3.031], [7.286, 2.925, 4.999], [8.745, 4.695, 3.536], [5.422, 7.47, 7.676], [8.258, 8.977, 7.564], [0.017, 9.978, 8.646], [1.393, 0.57, 6.087], [6.718, 8.502, 10.213], [5.779, 0.13, 0.625], [7.318, 3.381, 9.622], [1.016, 4.711, 3.351], [0.672, 7.203, 7.79], [6.791, 6.014, 9.278], [1.683, 6.195, 10.022], [0.731, 8.378, 5.279], [3.195, 9.572, 6.9], [5.249, 5.259, 3.234], [8.846, 6.646, 6.219], [1.855, 8.854, 9.906], [9.623, 2.5, 9.673], [9.762, 7.609, 10.069], [9.608, 5.259, 9.044]], "O": [[7.239, 6.462, 1.79], [1.784, 4.312, 8.179], [4.306, 2.215, 10.431], [0.867, 0.762, 0.477], [2.484, 7.686, 1.816], [5.365, 4.663, 0.617], [3.122, 6.314, 7.375], [7.953, 1.827, 1.338], [3.572, 2.073, 7.226], [4.241, 1.661, 4.647], [1.597, 3.252, 0.334], [1.891, 1.67, 3.341], [7.7, 9.304, 2.032], [5.728, 9.391, 5.836], [0.263, 9.966, 2.917], [6.392, 1.947, 7.167], [3.605, 6.968, 4.458], [3.377, 3.727, 2.186], [5.31, 10.049, 8.398], [9.859, 1.474, 4.308], [8.416, 3.778, 7.216], [0.71, 3.11, 5.725], [9.985, 5.46, 1.246], [3.89, 0.713, 2.174], [5.698, 2.634, 2.184], [2.232, 1.013, 8.815], [8.834, 9.349, 4.524], [0.847, 5.67, 5.786], [6.875, 6.935, 4.379], [3.067, 4.332, 5.029]], "Si": [[2.668, 0.693, 7.237], [4.944, 1.463, 1.216], [3.311, 0.775, 3.665], [6.419, 10.106, 9.584], [4.9, 4.096, 2.032], [0.455, 8.356, 9.034], [2.695, 7.516, 0.222], [8.829, 3.83, 8.867], [1.828, 5.935, 8.29], [0.273, 2.292, 0.394], [1.322, 10.422, 9.671], [8.954, 10.44, 8.064], [6.066, 4.531, 9.648], [4.85, 9.063, 7.159], [8.039, 1.945, 10.227], [7.826, 2.354, 6.537], [2.051, 9.477, 5.545], [0.09, 7.034, 6.201], [10.206, 8.727, 3.904], [10.109, 5.586, 2.905], [6.104, 6.757, 2.906], [0.372, 1.095, 3.018], [1.395, 4.411, 4.968], [4.212, 5.503, 4.623], [0.065, 1.606, 5.846], [4.691, 5.854, 7.43], [6.193, 9.128, 1.379], [5.65, 7.332, 9.478], [10.485, 5.984, 10.275]], "Zr": [[7.645, 5.169, 5.235], [8.661, 7.74, 1.377], [8.396, 6.983, 8.405], [7.524, 8.522, 5.693], [5.074, 2.863, 5.987], [3.146, 3.148, 9.082], [8.324, 2.739, 3.11]]}}, "structure_relaxed_by_dft": {"cubic_cell_side_angstrom": 10.479, "positions_angstrom": {"Al": [[1.696, 3.451, 2.205], [3.5, 8.175, 3.14]], "N": [[10.355, 2.442, 2.049], [4.216, 7.239, 10.194], [2.897, 9.684, 4.083], [7.823, 0.527, 9.272], [5.316, 5.131, 5.934], [4.75, 4.415, 8.475], [9.137, 1.252, 6.814], [5.267, 8.204, 2.491], [9.901, 7.304, 3.032], [7.271, 2.926, 4.99], [8.745, 4.689, 3.543], [5.425, 7.466, 7.671], [8.267, 8.954, 7.562], [0.008, 9.978, 8.673], [1.39, 0.571, 6.084], [6.718, 8.495, 10.21], [5.78, 0.132, 0.621], [7.326, 3.377, 9.609], [1.017, 4.718, 3.355], [0.683, 7.215, 7.779], [6.785, 6.005, 9.264], [1.687, 6.191, 10.01], [0.729, 8.373, 5.265], [3.192, 9.562, 6.896], [5.238, 5.266, 3.231], [8.841, 6.646, 6.22], [1.859, 8.849, 9.911], [9.631, 2.485, 9.652], [9.766, 7.586, 10.063], [9.613, 5.246, 9.033]], "O": [[7.232, 6.464, 1.788], [1.796, 4.311, 8.157], [4.326, 2.23, 10.417], [0.884, 0.769, 0.5], [2.475, 7.666, 1.825], [5.377, 4.658, 0.619], [3.132, 6.311, 7.365], [7.957, 1.801, 1.328], [3.567, 2.064, 7.229], [4.235, 1.666, 4.637], [1.602, 3.265, 0.327], [1.886, 1.674, 3.34], [7.692, 9.293, 2.037], [5.729, 9.4, 5.837], [0.249, 9.972, 2.904], [6.375, 1.938, 7.161], [3.599, 6.969, 4.466], [3.38, 3.705, 2.193], [5.295, 10.039, 8.402], [9.85, 1.488, 4.297], [8.402, 3.773, 7.199], [0.7, 3.115, 5.729], [9.981, 5.454, 1.248], [3.894, 0.72, 2.165], [5.714, 2.637, 2.185], [2.227, 1.01, 8.818], [8.831, 9.36, 4.53], [0.844, 5.666, 5.8], [6.88, 6.925, 4.376], [3.066, 4.327, 5.033]], "Si": [[2.662, 0.685, 7.237], [4.954, 1.469, 1.214], [3.304, 0.778, 3.655], [6.416, 10.099, 9.575], [4.898, 4.097, 2.033], [0.456, 8.352, 9.036], [2.696, 7.506, 0.228], [8.836, 3.817, 8.848], [1.831, 5.94, 8.274], [0.278, 2.301, 0.391], [1.32, 10.414, 9.686], [8.947, 10.429, 8.053], [6.062, 4.515, 9.637], [4.844, 9.054, 7.157], [8.043, 1.937, 10.214], [7.809, 2.341, 6.522], [2.049, 9.469, 5.537], [0.09, 7.038, 6.196], [10.198, 8.732, 3.898], [10.1, 5.587, 2.91], [6.097, 6.761, 2.908], [0.363, 1.109, 2.998], [1.392, 4.411, 4.972], [4.209, 5.505, 4.628], [0.059, 1.607, 5.838], [4.7, 5.841, 7.424], [6.178, 9.126, 1.383], [5.644, 7.327, 9.473], [0.006, 5.966, 10.269]], "Zr": [[7.652, 5.157, 5.241], [8.652, 7.74, 1.37], [8.394, 6.963, 8.401], [7.517, 8.522, 5.68], [5.046, 2.863, 5.994], [3.131, 3.142, 9.086], [8.295, 2.737, 3.106]]}}, "run_times": ["melt and quench on the learned potential PET-MAD-S 1.6 (with VASP's single points, to correct its pressure), 6 runs (98 to 103 atoms): 6,347 to 6,749 s each on 4 vCPUs (AMD EPYC).", "r²SCAN+rVV10 relaxation in VASP, 6 runs (98 to 103 atoms): 183 to 300 s each on 16 vCPUs (AMD EPYC, Intel Xeon).", "r²SCAN response to a field in VASP, 4 runs (98 to 103 atoms): 669 to 1,066 s each on 16 vCPUs (AMD EPYC, Intel Xeon).", "r²SCAN+rVV10 force constants in VASP, 4 runs (98 to 103 atoms): 310 to 477 s each on 16 vCPUs (AMD EPYC, Intel Xeon).", "r²SCAN+rVV10 elastic constants in VASP, 6 runs (98 to 103 atoms): 451 to 925 s each on 16 vCPUs (AMD EPYC, Intel Xeon).", "HSE06 levels in VASP, 4 runs (98 to 103 atoms): 91 to 115 s each on 16 vCPUs (AMD EPYC, Intel Xeon).", "r²SCAN optical spectrum in VASP, 4 runs (98 to 103 atoms): 283 to 577 s each on 16 vCPUs (Intel Xeon)."]}